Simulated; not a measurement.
{"film": "amorphous In–Ga–Zn oxide (In:Ga:Zn = 2:1:2)", "defect": "two H in an oxygen vacancy", "method": "Plane-wave PAW DFT in VASP 6.6.1, with the potentials In_d, Ga_d_GW, Zn, O and H, at 450 eV, in a periodic amorphous cell of about 72 metal atoms, made self-consistent at the one k-point (¼, ¼, ¼). Each run begins with a rough one in PBEsol, which in a charged cell gives a BRMIX warning, as it starts from neutral atoms. Every run is a single point at a structure that r²SCAN relaxed in our DFT code, in a cell that a learned potential had quenched. A defect's structure is a minimum from a search about one site. It needn't be the lowest there, nor its charge the stable one. The cell has one defect for about 100 O, and a uniform background cancels any charge. Its O are matched to the perfect film's by the least movement, which also names any vacant site, and a distance from the defect is from the nearest of that site and its H. r²SCAN and LAK are meta-GGAs, and HSE06 is a screened hybrid. A shift is a core electron's binding energy, as XPS sees it, less its element's mean in the perfect cell. An initial-state shift has no hole, and is that of the depth of r²SCAN's 1s level, for the metals too. A shift with the hole comes from the cost in total energy of taking an electron from one atom's O 1s, In 3d, Ga 2p or Zn 2p shell and out of the cell, while the valence electrons relax, without spin, and the atoms and the other core electrons are held. That cost less the 1s level's depth is set against its mean over eight O, or two atoms of that metal, drawn at random from the perfect cell, and the difference is added to the initial-state shift. A defect's cell is aligned with the perfect one on the levels of the half of the atoms that lie furthest from the defect. The atoms described are any hydroxyl's O, the nearest metal to any H on metal and, where electrons are trapped, the nearby metal or pair of metals whose spheres gain most s electrons in r²SCAN. Beside an H, those must also match the metals that hold the electrons in our DFT code. If that leaves no O or no metal, the most changed one is added, which is that within 4 Å whose 1s level the defect moves most, up or down. In, Ga and Zn count as bonded to O within 2.65, 2.35 and 2.5 Å, and to H within 2.45, 2.2 and 2.25, and H to O within 1.3.", "film's_making": "The film is modelled by 7 cubic, periodic and stoichiometric cells of 161 atoms, with no surface and no hydrogen of their own. A learned potential cooled each from a melt, at 10 K/ps from 1,900 to 700 K, at no pressure. 1 more of this film's cells was dropped for beginning to crystallise. r²SCAN relaxed the cells to zero pressure, though a cube keeps a shear stress of about 1 GPa, and aged them: it put a vacancy (neutral, and +2) or a proton at each O, or a hydride beside each metal atom, relaxed, undid that and relaxed again, and kept any form that was over 0.04 eV lower with no O–O or metal–metal bond. A wider search can still find lower ones. A sputtered or ALD film isn't made so, and its structure may differ.", "known_errors": "An initial-state shift can have the wrong sign beside a defect: in our first 450 or so defects, r²SCAN's hole added 0.4 to 1.0 eV at a hydroxyl, and took 0.3 to 1.0 eV from a metal with trapped electrons, 0.2 ± 0.1 from a hydride's metal and 0.1 ± 0.2 from an O beside a vacancy. Beside a charged defect that was alone, with no free carriers, the shifts would be roughly 0.2 eV higher for each positive charge and lower for each negative one, which can be 100% of them, and that isn't added. The few drawn atoms leave the zero of the shifts with a hole unsure by about 0.04 eV, or 8% of a shift of 0.5 eV. In five defects' cells, a cutoff of 600 eV or four k-points moved r²SCAN's shifts by at most 0.01 eV, or 2% of their mean size. Between gases, such shifts were within about 5% of those of PySCF with all electrons, though each metal had only two or three gases. No larger cell was tried, and no second code has repeated a film.", "lab_check": "Against hydroxyls' measured O 1s shifts in eight crystalline hydroxides and oxyhydroxides, r²SCAN's were 14% (0.16 eV) off on average, mostly too small, which passes our bar of 25%. LAK's and HSE06's were 12% off. In amorphous InGaZnO₄, ZnGa₂O₄ and ZnAl₂O₄, seven separations of O 1s from a metal's line, less the same in that metal's own oxide, were 92% (0.23 eV) off in r²SCAN, which misses that bar, though the sources themselves scatter by 0.1 to 0.3 eV. The shifts of metal–metal bonds in GaSe and InSe had the right sign and were 33% too small, but are too few for a test. No shift at a vacancy or a hydride was checked.", "series": "XPS shifts: pairs of H in oxygen vacancies in amorphous In–Ga–Zn oxide (In:Ga:Zn = 2:1:2)", "cell": {"name": "cell 6, site 87", "atoms_with_no_defect": "In28 Ga14 Zn28 O91", "side_Å": 12.82, "film's_density_g/cm³": 6.03}, "charge": "0", "hydrogen_is": "two H on metals", "metals_about_the_vacant_site_in_the_perfect_film": "In3Zn", "atoms_within_4_Å_of_the_defect_or_described_below,_by_their_numbers_in_this_cell,_xyz_in_Å": "the vacant site: 0.05 -0.69 0.07; H 160: 0.00 0.00 0.00; H 161: 0.57 -2.18 -0.52; Zn 46: -0.50 1.04 1.17; In 0: 1.48 -0.72 -1.31; In 14: 0.17 -2.65 1.35; In 12: -2.10 -0.77 -0.45; Zn 69: -0.48 -3.80 -1.86; O 145: -0.31 -4.46 0.03; O 93: -1.86 -2.08 1.14; O 137: 3.01 -2.31 -1.58; O 79: 2.16 -1.68 1.58; O 156: -2.40 1.19 0.43; O 128: -1.86 -2.45 -1.73; O 89: 1.14 1.26 -2.15; O 141: 0.65 -1.34 -3.23; O 152: 0.77 2.48 1.40; O 94: -1.92 0.45 -2.33; O 76: -1.29 0.56 2.90; Ga 35: -0.61 1.74 -2.66; Zn 57: 2.12 -2.89 -3.29; O 120: -0.82 2.97 -1.30; O 88: 3.30 0.31 -0.67; O 70: 0.87 -4.44 -3.06; O 138: -0.23 -1.85 3.33; Zn 55: 3.46 -0.31 1.24; O 142: 1.18 -4.45 2.35; In 15: 1.14 -5.77 0.78; In 10: -1.78 -1.47 -3.54", "atoms": [{"line": "O 1s of atom 137", "is": "the most changed O within 4 Å", "neighbours_(and_how_many_O_each_metal_has)": "Zn at 2.01 Å (5 O), In at 2.20 Å (6 O), In at 2.21 Å (6 O), In at 2.22 Å (4 O)", "from_the_defect_Å": 2.66, "in_the_perfect_film": "Zn at 1.99 Å (5 O), In at 2.18 Å (5 O), In at 2.24 Å (5 O), In at 2.26 Å (6 O)", "moved_from_there_Å": 0.14, "initial-state_shift_in_r²SCAN_eV": -0.21, "of_which_the_change_from_the_perfect_film_eV": -0.3, "shift_with_the_hole_eV": {"r²SCAN": -0.42, "LAK": -0.41, "HSE06": -0.41}}, {"line": "Zn 2p of atom 46", "is": "the nearest metal to an H on metal", "neighbours": "O at 1.93, 1.96 and 2.05 Å; H at 1.64 Å; nearest metal In at 2.91 Å", "from_the_defect_Å": 1.64, "in_the_perfect_film": "O at 1.93, 1.97, 2.01 and 2.02 Å; nearest metal In at 2.92 Å", "moved_from_there_Å": 0.11, "initial-state_shift_in_r²SCAN_eV": 0.66, "of_which_the_change_from_the_perfect_film_eV": 0.49, "shift_with_the_hole_eV": {"r²SCAN": 0.28, "LAK": 0.28, "HSE06": 0.27}}, {"line": "In 3d of atom 0", "is": "the nearest metal to an H on metal", "neighbours": "O at 2.18, 2.18, 2.19 and 2.22 Å; H at 1.89 and 2.10 Å; nearest metal Zn at 3.00 Å", "from_the_defect_Å": 1.89, "in_the_perfect_film": "O at 2.08, 2.15, 2.15, 2.18 and 2.19 Å; nearest metal Zn at 3.05 Å", "moved_from_there_Å": 0.15, "initial-state_shift_in_r²SCAN_eV": 0.45, "of_which_the_change_from_the_perfect_film_eV": 0.22, "shift_with_the_hole_eV": {"r²SCAN": 0.14, "LAK": 0.15, "HSE06": 0.14}}], "other_atoms_within_4_Å": {"columns": "the atom (and its neighbours), its distance from the defect in Å, its initial-state shift in r²SCAN, and the change in that from the perfect film, in eV", "rows": ["In 14 (5 O and 1 H, was 6 O) 1.96 0.38 0.10", "In 12 (5 O and 1 H, was 6 O) 2.22 -0.02 0.29", "Zn 69 (4 O) 2.36 -0.08 -0.12", "O 145 (In3Zn) 2.51 0.15 -0.28", "O 93 (In3) 2.59 -0.33 0.25", "O 79 (In2Zn) 2.67 -0.19 -0.03", "O 156 (In3Zn) 2.71 -0.27 0.08", "O 128 (In2Zn) 2.73 -0.35 -0.05", "O 89 (In2Ga) 2.74 0.06 -0.22", "O 141 (In2GaZn) 2.84 -0.50 -0.14", "O 152 (InGaZn2) 2.95 0.31 -0.12", "O 94 (In3Ga) 3.05 0.21 0.07", "O 76 (In2GaZn) 3.22 -0.34 0.13", "Ga 35 (4 O) 3.23 -0.04 -0.12", "Zn 57 (5 O) 3.25 -0.13 -0.02", "O 120 (In2Ga) 3.34 -0.03 -0.10", "O 88 (In2Zn2) 3.38 0.06 -0.17", "O 70 (In2Zn2) 3.42 -0.05 -0.13", "O 138 (In2GaZn) 3.46 -0.28 -0.04", "Zn 55 (4 O) 3.62 0.07 0.03", "O 142 (In3Zn) 3.71 0.62 0.10", "In 15 (4 O) 3.86 0.30 -0.11", "In 10 (6 O) 3.89 -0.42 -0.03"]}, "initial-state_shifts_in_r²SCAN_of_the_cell's_90_O": {"mean_change_from_the_perfect_film_of_the_16_within_4_Å_eV": -0.06, "greatest_eV": {"here": 0.7, "at_the_same_sites_in_the_perfect_film": 0.73}, "number_over_+0.8_eV": {"here": 0, "at_the_same_sites_in_the_perfect_film": 0}}, "mean_seconds_for_one_hole_on_16_vCPUs,_with_the_last_two_starting_from_r²SCAN's_orbitals": {"the start in PBEsol": 183, "r²SCAN": 287, "LAK": 385, "HSE06": 2250}, "run_times": ["r²SCAN ground state, with core levels and field gradients, in VASP, 2 runs (161 to 162 atoms): 481 to 863 s each on 16 vCPUs (Intel Xeon).", "single points with a core hole in r²SCAN, then LAK, then HSE06, in VASP, 3 runs (162 atoms): 2,884 to 3,308 s each on 16 vCPUs (AMD EPYC, Intel Xeon).", "LAK ground state, with core levels and field gradients, in VASP (162 atoms): 916 s on 16 vCPUs (AMD EPYC).", "HSE06 ground state, with core levels and field gradients, in VASP (162 atoms): 3,215 s on 16 vCPUs (AMD EPYC)."]}